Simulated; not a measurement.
{"formula": "Ti4IrGa", "space_group": "C2/m", "property": "Mössbauer parameters", "of": {"nucleus": "193Ir"}, "method": {"name": "r²SCAN", "program": "dft", "known_error": "These runs use's own PAW data, which differ from the ground state's."}, "notes": ["Spin–orbit coupling is left out, which can move the gradients at and beside Ir. In our tests it moved some heavy elements' by next to nothing, and Bi's in Bi₂Se₃ by over half."], "structure": {"cell": {"a": 10.286, "b": 3.094, "c": 6.23, "beta": 107.56}, "sites": [["Ti", "4i", 0.3362, 0, 0.6735], ["Ti", "4i", 0.3388, 0, 0.1632], ["Ir", "2a", 0, 0, 0], ["Ga", "2c", 0, 0, 0.5]], "relaxed_in": "r²SCAN", "starting_structure": "a calculated one from the Alexandria database"}, "values": {"sites": {"Ir": {"isomer_shift_mm_per_s": 1.7, "quadrupole_splitting_mm_per_s": -2.29, "Vzz_1e21_V_per_m2": -14.2, "asymmetry": 0.51, "Vzz_axis": "at 57° to its shortest bond (to Ti)"}}}, "ground_state": {"method": "r²SCAN", "program": "dft", "energy_above_hull_meV_per_atom": 64, "magnetic_order": "none"}, "notes_on_the_results": {"notes": ["The parameters are for atoms at rest. Velocities are for the γ ray of 73 keV. The splitting has the sign of eQVzz, for the ground level's tabulated quadrupole moment Q of +751 mb (Stone, IAEA, INDC(NDS)-0833, 2021).", "By Löwdin's projections in the DFT code, Ir's d orbitals hold 7.97 electrons, and dxy + dx²−y² − (dxz + dyz)/2 − dz² is +0.04, with z along the axis of Vzz. These counts move charge from anions to cations, so they compare only between sites with like neighbours, and to about 0.03 electron. A positive imbalance makes Vzz more positive, but uneven p orbitals, which aren't counted, often outweigh it.", "The isomer shift is against Ir metal, from the density at the nucleus by a straight line that is fitted to the measured shifts of 7 sites. So few sites make the known error itself unsure, and five of them are complex ions, which we calculated in salts of our own choice."]}, "run_times": {"this_property": ["r²SCAN single point with electric field gradients (6 atoms, 4,320 k-points): 1.7 min on 4 vCPUs (Intel Xeon).", "r²SCAN single point with electric field gradients on a coarser k-mesh as a check (6 atoms, 2,304 k-points): 83 s on 4 vCPUs (Intel Xeon).", "r²SCAN single point (6 atoms, 972 k-points): 42 s on 4 vCPUs (AMD EPYC).", "Together these used 15 vCPU-minutes."]}}